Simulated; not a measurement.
{"material": "amorphous Si₇₂P₂₈ oxide", "nominal_atomic_percent": {"O": 68.15, "P": 8.92, "Si": 22.93}, "how_its_cells_were_made": "The learned potential PET-MAD-S 1.6 cooled 6 melts of about 100 atoms (starting temperature 4200 to 4500 K) at 92 to 99 K/ps, with its pressure corrected to DFT's, to 45% of their starting temperature, and then to 300 K in a few ps. VASP, in r²SCAN+rVV10 without spin, then relaxed each glass's atoms and volume at 0 K. Springs kept the hot anions from pairing. So fast a quench leaves more disorder than a real glass has, and the composition may really crystallise or unmix.", "cell": "Number 4 of 6. One cell's values scatter about the glass's.", "atoms_in_the_cell": {"O": 71, "P": 10, "Si": 23}, "structure": {"method": "A learned potential's quench, last relaxed in r²SCAN+rVV10 by our DFT code.", "cubic_cell_side_angstrom": 11.41, "positions_angstrom": {"O": [[0.43, 3.32, 6.96], [1.08, 8.74, 10.81], [10.39, 5.63, 4.09], [6.74, 3.64, 2.0], [3.03, 6.91, 4.67], [8.97, 3.65, 3.25], [4.46, 4.05, 0.8], [6.26, 9.34, 0.28], [10.79, 6.88, 6.12], [2.44, 4.92, 6.21], [3.84, 9.47, 4.79], [2.77, 2.32, 6.68], [1.62, 8.79, 2.66], [4.3, 4.57, 4.38], [11.14, 9.91, 1.4], [11.27, 10.96, 10.37], [9.4, 2.83, 8.05], [1.97, 11.03, 0.49], [3.8, 8.44, 0.46], [5.15, 2.68, 6.07], [10.16, 6.46, 10.86], [6.8, 7.38, 7.61], [11.08, 9.53, 6.44], [11.24, 4.23, 2.05], [1.78, 6.38, 9.9], [2.67, 8.57, 8.74], [9.64, 4.69, 6.25], [11.12, 7.47, 1.65], [2.43, 4.12, 8.6], [7.91, 10.67, 2.69], [0.15, 0.32, 7.82], [1.71, 4.79, 3.75], [8.68, 8.25, 0.78], [8.65, 1.57, 10.24], [4.2, 0.45, 5.91], [6.51, 4.85, 10.79], [0.33, 0.31, 5.18], [6.51, 0.91, 0.06], [4.57, 7.87, 2.74], [9.93, 2.18, 5.59], [2.81, 6.34, 1.57], [10.63, 8.9, 3.68], [9.89, 0.78, 3.37], [9.09, 5.81, 1.75], [0.48, 2.47, 3.83], [5.78, 5.19, 6.47], [11.19, 2.09, 9.78], [8.35, 6.6, 5.31], [5.51, 7.53, 5.21], [2.27, 2.94, 2.02], [9.43, 4.09, 10.39], [9.21, 8.28, 7.69], [6.88, 3.75, 4.54], [4.13, 5.42, 10.19], [10.94, 5.25, 8.77], [4.43, 9.65, 7.37], [7.56, 1.66, 3.42], [2.08, 0.71, 9.55], [8.44, 10.68, 11.08], [2.1, 4.0, 11.11], [7.78, 8.49, 9.79], [4.33, 7.16, 7.52], [4.62, 1.43, 8.24], [3.53, 1.74, 0.09], [4.17, 10.73, 10.57], [8.79, 1.19, 1.25], [2.1, 10.43, 6.6], [5.23, 6.44, 0.83], [0.25, 7.94, 8.4], [8.55, 6.05, 9.04], [5.01, 8.53, 9.53]], "P": [[4.11, 8.46, 8.3], [4.21, 1.72, 6.87], [8.51, 0.57, 2.7], [5.19, 5.11, 11.32], [9.68, 6.02, 5.43], [7.94, 0.74, 11.35], [0.14, 8.78, 2.55], [9.84, 5.46, 9.72], [7.46, 3.23, 3.18], [3.96, 7.22, 1.45]], "Si": [[0.67, 10.14, 0.12], [2.98, 0.38, 10.87], [3.09, 3.17, 0.67], [9.69, 2.65, 9.62], [9.92, 4.87, 2.73], [2.56, 4.99, 9.94], [4.83, 9.34, 10.99], [3.6, 10.37, 6.1], [10.24, 3.27, 6.75], [1.36, 7.86, 9.52], [2.86, 5.31, 4.71], [4.2, 7.97, 4.33], [1.97, 3.7, 7.14], [9.75, 7.06, 0.94], [1.09, 3.61, 2.88], [8.09, 7.54, 8.55], [7.8, 9.19, 11.24], [0.47, 0.67, 9.37], [5.73, 6.79, 6.61], [10.7, 8.16, 7.14], [5.5, 4.07, 5.34], [10.86, 1.44, 4.5], [0.54, 10.86, 6.51]]}}, "density": {"method": "The volume that VASP's r²SCAN+rVV10 gave after the learned potential's quench.", "known_error": "It was 4% from the measured density (root mean square) in 45 oxide glasses and dense films.", "g_per_cm3": 2.34}, "thermal_conductivity": {"method": "Calculated by the harmonic theory of Allen and Feldman, in r²SCAN+rVV10 without spin, by our plane-wave PAW DFT code. That relaxed the cell's atoms again at its volume, to 0.003 eV/Å, and found its force constants by perturbation theory, at 500 eV and Γ. They were interpolated to 4×4×4 wavevectors, with the long-ranged forces of the Born charges. A mode's diffusivity sums its couplings to the others by the heat flux, and we gave that sum's delta function a Gaussian's standard deviation of 1.4 meV, which is four spacings of the lower half of the modes. The modes have Bose–Einstein statistics, and the structure is frozen at every temperature. Anharmonicity, the long free paths of sound waves, any electrons' heat and a film's interfaces are left out.", "known_error": "It usually reads low, and it failed its check on films. For about 55 bulk oxide glasses at room temperature, it gave a median 0.8 of the measured value, and 0.65 to 1.1 for eight in ten. About a quarter of those were measured as diffusivities, which we multiplied by our own heat capacities. For 19 oxide and nitride films the median was 0.8 too, but that range was 0.5 to 1.6, and it predicted the changes between one laboratory's films no better than assuming none. In–Zn and In–Ga–Zn oxides read 0.45 to 0.75, and no oxide of Hf or Zr could be checked. Other temperatures are nearly unchecked, and the cold values can be much lower still, as Si₃N₄'s was at 100 K.", "at_300_k_w_per_m_k": 0.825, "along_x_y_and_z_at_300_k_w_per_m_k": [0.666, 0.994, 0.814], "by_temperature_w_per_m_k": {"100 K": 0.419, "150 K": 0.574, "200 K": 0.684, "250 K": 0.764, "300 K": 0.825, "400 K": 0.91, "500 K": 0.964, "600 K": 0.999}}, "dielectric_response": {"method": "Perturbation theory in r²SCAN+rVV10 by our DFT code, on a shifted 2×2×2 mesh, with the ions' part from the harmonic modes at Γ. One soft mode can dominate that part in a cell.", "known_error": "These weren't themselves checked against measurements. In 356 oxide cells both constants were a median 2% above those of a method in VASP, whose static constant erred by about 25% against measured oxides. That one was 1.6 to 1.8 times too high for five of nine films with much La or Zr, and only 0.4 to 0.6 of the four highest measured constants, those of Nb₂O₅, SrTa₂O₆, LaLuO₃ and a bismuth borate.", "electronic_dielectric_constant": 2.21, "static_dielectric_constant": 4.29, "mean_born_charges_e": {"O": -1.56, "P": 3.39, "Si": 3.35}}, "run_times": ["r²SCAN+rVV10 relaxation, perturbation theory with a field and Allen–Feldman sums in our DFT code (104 atoms): 456 s on 16 vCPUs (AMD EPYC)."]}